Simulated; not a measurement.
{"property": "adsorption energy", "adsorbate": "NMe3", "adsorbate_name": "trimethylamine", "adsorbate_formula": "C3H9N", "surface": "TiN(111), with a full layer of NH in the places of the next N", "series": ["Adsorption of ammonia and the methylamines on TiN(111), with a full layer of NH in the places of the next N, changing the number of methyl groups", "Adsorption of NMe3 on TiN(111), changing how the surface is ended"], "definition": "The energy of the slab with one adsorbate, less those of the relaxed clean slab and the free adsorbate, so that a negative one means binding. It has no zero-point, thermal or spin–orbit term.", "method": "Plane-wave PAW DFT, with a dipole correction and Gaussian smearing of 0.2 eV, extrapolated to none. r²SCAN+rVV10 relaxed the slabs at a cutoff of 570 eV with a shifted 2×2 mesh, and their energies are single points with a shifted 3×3 mesh. rev-vdW-DF2 and vdW-DF2 each relaxed the lowest structure and its references again, with no search of its own (so a looser form may be lower in it) and with the slab scaled to its own lattice, at 510 eV (570 for vdW-DF2). The free adsorbate is in a box, at Γ with 0.01 eV of smearing, relaxed from a conformer that the learned potential OrbMol chose. The DFT code's cutoffs are the middle of a smooth edge, and its single points have its search for lower electronic states. The slab's runs have no spin.", "slab": "The slab was cut from the bulk crystal, with 7 atomic layers, of which 4 are Ti. The lowest 3 are held at the bulk's places. A held layer of O covers its back. Its cell has 48 Ti, 48 N, 12 H and 12 O, and one adsorbate on one side, which is 1.08 per nm².", "search": "The learned potential PET-MAD with D3 and another learned potential proposed poses from 240 starts and 48 further moves. DFT took a few steps in 10 trials, and went on to relax 4. The search was for the whole molecule, and didn't look for its reactions, whose products may lie much lower. Starts were put in contact, so a barrier may lie between the gas and a structure here.", "known_errors": "This sort of face wasn't checked against measurements. On others r²SCAN+rVV10 mostly bound small adsorbates too strongly, with mean errors of 23% for atoms, radicals and CO on bare metals, 31% for other molecules there and 41% on bare conducting compounds. Against the RPA on its own structures, on Cu, Ru, Mo and TiN, r²SCAN+rVV10 bound molecules more strongly by 0.42 eV on average (44%, in 38 cases), and atoms and radicals by 0.45 eV (12%, in 17). rev-vdW-DF2 did so by 21% and 13%. In 70 random cases, two searches that were at least as thorough as this one differed by over 0.05 eV in five (by up to 1.2 eV, or about 50%), and in a sixth only one of them found a minimum with the molecule whole. So a lower structure is missed in a few per cent or more. In 25 cases, 1.3 to 2 times the area moved the energy by 0.02 eV on average (1%), and 0.19 at most. On ten metallic faces two more held layers moved CO's and O's energies by 0.06 eV on average (2%), and by 0.13 at most.", "notes": ["The full, ordered layer is an idealised ending."], "adsorption_energy_eV": {"r²SCAN+rVV10": -0.44, "rev-vdW-DF2": -0.42, "vdW-DF2": -0.43}, "agreement": "The 3 functionals agree on the sign. They span 0.02 eV, or 5% of r²SCAN+rVV10's value.", "in_r²SCAN+rVV10": {"geometry": {"about": "A bond here is a distance within 0.4 Å of the sum of two covalent radii, or 0.3 Å with H.", "binding": "No atom of it is within bonding distance of the surface. It accepts 1 hydrogen bond.", "hydrogen_bonds_ang": [{"surface N–H···N": 1.99}], "height_of_its_lowest_N_over_the_outermost_N_ang": 2.99, "largest_move_in_the_slab_but_for_H_ang": {"N": 0.02}, "shortest_distance_to_its_periodic_images_ang": 6.19}, "parts_of_the_energy_eV": {"straining_the_slab": 0.01, "straining_the_adsorbate": 0.0, "between_its_periodic_images_without_the_slab": 0.0, "joining_the_two_in_those_shapes": -0.45}, "rVV10's_term_within_the_whole_eV": -0.28, "bader_charges_e": {"net_on_the_adsorbate's_atoms": 0.03, "at_its_closest_bonds_before_and_after": {"surface H (which had bonds to 1 N)": [0.35, 0.43], "adsorbate N (which had bonds to 3 C)": [-1.03, -1.04]}}, "dipole_of_the_free_adsorbate_debye": 0.49, "work_function_clean_and_covered_eV": [2.49, 2.17], "other_relaxed_structures": [{"binding": "No atom of it is within bonding distance of the surface, and it has no ordinary hydrogen bond.", "energy_from_the_same_zero_eV": -0.42}, {"binding": "No atom of it is within bonding distance of the surface. It accepts 1 hydrogen bond.", "energy_from_the_same_zero_eV": -0.41}], "structure": {"about": "In Å, from the slab's nearest atom, with z along the outward normal.", "cell_ang": [[10.347, 0.0, 0.0], [-5.174, 8.961, 0.0], [0.0, 0.0, 31.0]], "adsorbate": ["C -1.25 -0.72 2.40", "N -0.05 -0.03 1.98", "C -0.05 1.35 2.41", "C 1.15 -0.72 2.41", "H -2.12 -0.21 2.01", "H -1.24 -1.74 2.00", "H -1.34 -0.78 3.50", "H 0.84 1.86 2.03", "H -0.06 1.46 3.51", "H -0.93 1.86 2.01", "H 1.15 -1.74 2.00", "H 1.24 -0.78 3.51", "H 2.03 -0.20 2.02"], "nearest_atoms_of_the_slab": ["H 0.00 0.00 0.00", "H -2.58 -1.49 0.00", "H 2.61 -1.50 0.00", "H 0.02 3.00 0.00", "H 0.02 -2.99 0.01", "H -2.58 1.50 0.01", "H 2.61 1.50 0.01", "N 0.02 0.01 -1.03", "N -2.57 -1.48 -1.01", "N 2.61 -1.48 -1.01", "N 0.02 3.00 -1.01", "N 0.02 -2.97 -1.01", "N -2.57 1.51 -1.01", "N 2.61 1.51 -1.01", "H -2.57 -4.47 0.01", "H -5.16 0.00 0.01", "H 2.60 -4.47 0.01"]}}, "as_the_other_functionals_relaxed_it": {"rev-vdW-DF2": {"lattice_longer_by_percent": 0.1, "distance_from_its_C_to_H_ang": 2.79}, "vdW-DF2": {"lattice_longer_by_percent": 2.5, "distance_from_its_H_to_H_ang": 2.43}}, "orbital_levels_from_the_vacuum_eV": {"about": "An empty level within 1.2 eV of the vacuum is left out.", "r²SCAN+rVV10": {"free_adsorbate": {"highest_filled": -5.11}}}, "runs_below": "They are those on the slab with its adsorbate, and any that ran out of memory. The references' had like inputs, and are left out with their warnings. The first steps were stopped after six on purpose, which the DFT code can call a failure.", "run_times": ["relaxations with a learned potential, and not DFT (133 atoms): 26 s on one shared H100.", "search for poses with the learned potential PET-MAD-S 1.6.0 and D3 (133 atoms): 879 s on 16 vCPUs (AMD EPYC).", "r²SCAN+rVV10 first steps from several poses in the DFT code, 3 runs (133 atoms): 957 to 1,218 s each on 8 vCPUs (Intel Xeon).", "r²SCAN+rVV10 relaxation, 3 runs (133 atoms): 84 to 476 s each on 8 vCPUs (AMD EPYC).", "run in the DFT code that needed more memory, 2 runs: 398 to 526 s each on 8 vCPUs (AMD EPYC).", "r²SCAN+rVV10 single point (133 atoms): 836 s on 16 vCPUs (Intel Xeon).", "r²SCAN+rVV10 single point, 2 runs (133 atoms): 476 to 504 s each on 8 vCPUs (AMD EPYC).", "rev-vdW-DF2 relaxation (133 atoms): 177 s on 8 vCPUs (AMD EPYC).", "rev-vdW-DF2 single point (133 atoms): 119 s on 8 vCPUs (AMD EPYC).", "vdW-DF2 relaxation (133 atoms): 857 s on 8 vCPUs (Intel Xeon).", "vdW-DF2 single point (133 atoms): 234 s on 16 vCPUs (Intel Xeon)."]}